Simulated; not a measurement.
{"title": "SiCl₂(g) → SiCl₂*, at neighbouring atoms of two dimers in one row (bare Ge and bare Ge) on Ge(001)-2×1", "sort": "addition to dangling bonds", "process": "epitaxy on Ge from the vapour, or its doping, pretreatment or contamination", "equation": "SiCl₂(g) → SiCl₂*", "surface": "Ge(001)-2×1: rows of dimers, eight to a cell. It is clean. The site is neighbouring atoms of two dimers in one row (Ge and Ge), which are bare. In the equation, * marks a group on the surface.", "molecules": ["dichlorosilylene"], "series": [{"series": "addition to dangling bonds, as the crystal changes (reaction: SiCl₂(g) → SiCl₂*; face: (001)-2×1; cover of the other sites: none; site: neighbouring atoms of two dimers in one row)", "what_changes": "the crystal", "here": "Ge, at neighbouring atoms of two dimers in one row (bare Ge and bare Ge)"}, {"series": "addition to dangling bonds, as the reaction changes (crystal: Ge; face: (001)-2×1; cover of the other sites: none; at neighbouring atoms of two dimers in one row (bare Ge and bare Ge))", "what_changes": "the reaction", "here": "SiCl₂(g) → SiCl₂*"}, {"series": "addition to dangling bonds, as the site changes (reaction: SiCl₂(g) → SiCl₂*; crystal: Ge; face: (001)-2×1; cover of the other sites: none)", "what_changes": "the site", "here": "at neighbouring atoms of two dimers in one row (bare Ge and bare Ge)"}], "method": {"slab": "The slab has 7 atomic layers, and was built at the bulk's r²SCAN+rVV10 lattice constants. Its lowest two layers are held, as is the underside's ending of H. The top's reconstruction and cover were chosen, and weren't tested against others. For this record DFT relaxed all but the 64 held atoms of the slab's 144 (Ge₁₁₂H₃₂), in a periodic cell of 16.00 by 16.00 Å at 90° (2.56 nm²) that is 27.5 Å high.", "dft": "Plane-wave PAW DFT in our DFT code, with a cutoff of 510 eV (around which the plane waves fade out), the single k-point (0.25, 0.25), Gaussian smearing of 0.02 eV and a dipole correction. Each gas is one molecule in a box, at the same cutoff. Structures were converged on r²SCAN+rVV10's own forces, to 0.03 eV/Å unless a doubt says otherwise, by our optimiser, in which a learned potential only chooses the next point. Each energy is then a single point with a search for lower electronic states, magnetic ones included. The values in HSE06-D3(BJ), rev-vdW-DF2 and RPBE are such single points on r²SCAN+rVV10's structures, and not those methods' own minima or saddles. RPBE has no dispersion term, so can put a state that dispersion binds, as it does a large adsorbed molecule, far too high.", "search": "Paths were searched with the potential PET-MAD (PET-MAD-S 1.6, learned from r²SCAN without spin), with D3(BJ) added. From 1 choice of reacting atoms it relaxed 95 poses with the bonds half made, tried to climb from 4 of them to saddles, and drove the bonds from 10 other starts, and found 10 paths, repeats included. One of the lowest paths was then tried in DFT. A lower path, or another reaction altogether, may exist. Any barrier between the gas and the path's start wasn't searched for in DFT.", "zero_point_terms": "They are harmonic, from the vibrations of 10 atoms at and around the reacting bonds, with all the others held. Each is for r²SCAN+rVV10's own states, and needn't suit a method whose value is between others."}, "known_errors": ["This sort of step missed our check against measurements. Against the measured activation energy of acetylene's sticking on Si(001), with zero-point terms added and the lowest of our mechanisms, r²SCAN+rVV10 was 0.50 eV too low (311% of its size). On the same structures the error was 0.48 eV (302%) in HSE06-D3(BJ), 0.41 eV (255%) in rev-vdW-DF2, 0.01 eV (6%) in RPBE. An apparent activation energy of sticking is only a rough measure of the saddle's energy from the gas.", "In 94 random steps of this kind, a second search with two to four times the tries found a path more than 0.1 eV lower, or one with no barrier, in 6, where barriers averaged 1.0 eV. Six slower ones hadn't ended, and neither search can find a mechanism that wasn't among its routes.", "On our structures, mostly of non-metals, VASP's single points repeated 133 of r²SCAN+rVV10's barriers to 0.008 eV on average (1% of their mean size), and 159 reaction energies to 0.012 eV (1%). A finer k-mesh moved such values by under 0.01 eV on average (under 1%), and by 0.17 eV at most.", "Energies are electronic ones, extrapolated to no smearing, with no zero-point, thermal or entropy terms and no spin–orbit coupling. They hold for this slab and coverage, and the slab's size wasn't varied for this case."], "reacting_bonds": {"site_and_mechanism": "the Si atom bridges the two sites", "bonds_to_form": ["Si145–Ge11", "Si145–Ge15"]}, "outcome": "No barrier was found along this path. DFT followed it downhill to the reacted state. It starts 0.25 eV below the reactants apart, with the gas's nearest atom 3.9 Å from one of the surface's.", "values": [{"quantity": "barrier from the path's start to its end", "definition": "No saddle was found, in r²SCAN+rVV10. The other methods didn't test that.", "eV": {"r²SCAN+rVV10": 0.0}}, {"quantity": "reaction energy", "definition": "The energy of the path's end less that of the reactants apart. It's negative where the step releases energy. The product is the minimum in which this path ends, and may not be the lowest.", "eV": {"r²SCAN+rVV10": -2.25, "HSE06-D3(BJ)": -2.29, "rev-vdW-DF2": -1.83, "RPBE": -1.27}, "agreement": "The slab's 3 methods with dispersion agree on the sign, and span 0.46 eV, or 20% of r²SCAN+rVV10's value. RPBE, without dispersion, has the same sign as r²SCAN+rVV10.", "zero_point_term_to_add_eV": {"r²SCAN+rVV10": 0.06}}], "states": {"about": "All of these are r²SCAN+rVV10's, unless a key names another method. An atom's number is its place in the cell, and a bonded neighbour is any atom within about 1.3 times the sum of the covalent radii, which at a saddle can be a mere contact. Energies count from the surface before the step, with any arriving gas far away. Bader's charges are left out where their basins were doubtful, and on a slab with covalent bonds between like atoms, where their signs can mislead. Löwdin's are on another scale, and are too positive by the electrons that their orbitals miss, as their mean shows. A slab's gap and edges are those of the whole thin slab at its k-points, surface states and underside included, so they aren't the material's own. Those points omit Γ, so they can overstate even the slab's gap, and serve only to compare states. Where a molecule has no bound empty level, its LUMO is a state of its box. The dipole is the whole cell's, and is positive where its positive end is on top.", "in_order": [{"state": "the surface before the step", "is": "a minimum", "bonded_neighbours_Å": {"Ge11": "Ge27 2.44, Ge23 2.44, Ge12 2.53", "Ge15": "Ge27 2.53, Ge16 2.53, Ge31 2.53"}, "loewdin_charges_e": {"Ge11": 0.2, "Ge15": -0.09, "mean of all atoms": 0.03}, "gap_eV": {"r²SCAN+rVV10": 0.72, "HSE06-D3(BJ)": 1.07}, "band_edges_from_the_vacuum_eV": {"r²SCAN+rVV10": {"highest_filled": -5.14, "lowest_empty": -4.41}, "HSE06-D3(BJ)": {"highest_filled": -5.23, "lowest_empty": -4.15}}, "dipole_e_Å": -0.1}, {"state": "the arriving gas", "is": "a molecule of SiCl₂", "bonded_neighbours_Å": {"Si145": "Cl146 2.08, Cl147 2.08"}, "loewdin_charges_e": {"Si145": 0.6, "mean of all atoms": 0.06}, "homo_lumo_gap_eV": {"r²SCAN+rVV10": 3.3, "HSE06-D3(BJ)": 4.12}}, {"state": "the path's start", "is": "no minimum, but the point from which DFT's free relaxation began, as the potential's search placed it", "energy_eV": -0.25, "lengths_Å": {"Si145–Ge11": 4.58, "Si145–Ge15": 3.91}}, {"state": "the path's end", "is": "a minimum", "energy_eV": -2.25, "lengths_Å": {"Si145–Ge11": 2.46, "Si145–Ge15": 2.47}, "bonded_neighbours_Å": {"Ge11": "Ge27 2.46, Ge23 2.55, Ge12 2.59, Si145 2.46", "Ge15": "Ge27 2.46, Ge16 2.49, Ge31 2.52, Si145 2.47", "Si145": "Cl147 2.06, Cl146 2.08, Ge11 2.46, Ge15 2.47"}, "loewdin_charges_e": {"Ge11": -0.06, "Ge15": -0.06, "Si145": 0.71, "mean of all atoms": 0.03}, "gap_eV": {"r²SCAN+rVV10": 0.74, "HSE06-D3(BJ)": 1.08}, "dipole_e_Å": -0.29}]}, "structures": {"about": "Positions in Å of the reacting groups and the atoms that hold them, with the vacuum along +z. The slab is periodic in its plane, so two bonded atoms may be printed a cell apart. The minima and saddles are r²SCAN+rVV10's.", "the path's start": "Ge11 8.99 7.99 14.96; Ge12 11.39 8.00 15.76; Ge15 8.63 11.97 15.77; Ge16 11.03 11.99 14.94; Ge23 8.09 5.87 14.14; Ge27 8.09 10.11 14.15; Ge31 8.08 13.86 14.16; Si145 8.67 9.91 19.10; Cl146 7.01 10.21 20.33; Cl147 10.20 10.56 20.35", "the path's end": "Ge11 8.85 8.21 15.33; Ge12 11.40 8.07 15.78; Ge15 8.72 11.79 15.31; Ge16 11.17 11.95 14.86; Ge23 8.09 6.02 14.28; Ge27 8.16 9.97 13.76; Ge31 8.03 13.94 14.20; Si145 8.16 9.98 16.90; Cl146 6.11 10.11 17.20; Cl147 9.06 10.06 18.76"}, "run_times": ["relaxations with the learned potential PET-MAD and D3(BJ) (144 atoms): 27 s on 8 vCPUs (AMD EPYC).", "r²SCAN+rVV10 relaxation in our DFT code, with the learned potential PET-MAD choosing the steps, 5 runs (144 to 149 atoms): 70 to 749 s each on 16 vCPUs (AMD EPYC, Intel Xeon).", "r²SCAN+rVV10 single point in our DFT code, with a search for lower electronic states, 5 runs (144 to 147 atoms): 153 to 402 s each on 16 vCPUs (AMD EPYC).", "search for the step's paths with the learned potential PET-MAD and D3(BJ) (147 atoms): 1,638 s on 16 vCPUs (Intel Xeon).", "r²SCAN+rVV10 relaxation of a molecule in our DFT code, with the learned potential PET-MAD choosing the steps (3 atoms): 15 s on 8 vCPUs (AMD EPYC).", "r²SCAN+rVV10 single point of a molecule in our DFT code, with a search for lower electronic states (3 atoms): 24 s on 8 vCPUs (AMD EPYC).", "r²SCAN+rVV10 search for saddles and their ends in our DFT code, with the learned potential PET-MAD choosing the steps (147 atoms): 491 s on 16 vCPUs (AMD EPYC).", "rev-vdW-DF2 single point of a molecule in our DFT code, with a search for lower electronic states (3 atoms): 11 s on 8 vCPUs (AMD EPYC).", "RPBE single point of a molecule in our DFT code, with a search for lower electronic states (3 atoms): 6 s on 8 vCPUs (AMD EPYC).", "HSE06-D3(BJ) single point of a molecule in our DFT code, with a search for lower electronic states (3 atoms): 16 s on 8 vCPUs (AMD EPYC).", "rev-vdW-DF2 single point in our DFT code, with a search for lower electronic states, 2 runs (144 to 147 atoms): 159 to 440 s each on 16 vCPUs (AMD EPYC, Intel Xeon).", "RPBE single point in our DFT code, with a search for lower electronic states, 2 runs (144 to 147 atoms): 130 to 330 s each on 16 vCPUs (AMD EPYC, Intel Xeon).", "HSE06-D3(BJ) single point in our DFT code, with a search for lower electronic states (144 atoms): 44 s on one H200.", "HSE06-D3(BJ) single point in our DFT code, with a search for lower electronic states (147 atoms): 40 s on one H100.", "r²SCAN+rVV10 force constants by finite differences in our DFT code, 2 runs (144 to 147 atoms): 954 to 1,705 s each on 16 vCPUs (AMD EPYC).", "r²SCAN+rVV10 force constants by finite differences in our DFT code (3 atoms): 42 s on 8 vCPUs (AMD EPYC)."]}